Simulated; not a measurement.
{"material": "amorphous SiO₂/largely crystalline HfO₂ with an oxide layer of 75% Nd and 25% Mo", "family": "dipole layers between amorphous silica and largely crystalline hafnia", "design": {"dopant": "Nd", "codopant": "Mo", "share": 25}, "added_cations_1e14_per_cm2": {"Mo": 1.81, "Nd": 5.44}, "method": "Learned potentials made this structure. NEP89 quenched the two films, and PET-MAD relaxed them, and then, with every mass set to 25 u, melted the middle of the stack at 5000 K, held it at 3200 K for 4.5 ps, cooled it to 1400 K in 9 ps and then to 100 K, and relaxed it. r²SCAN in our DFT code at 500 eV (PAW, Γ point, dipole correction) then relaxed it for up to 12 steps, towards 0.12 eV/Å. Atoms tagged 0 stayed where the potentials put them, and those tagged 2 moved as one body. The undoped stacks' and crystalline oxides' values were calculated beforehand in our DFT code, with the same PAW files. A threshold shift is the vacuum step of a blank, which is the same stack with a layer of HfO₂, less this stack's. The learned potential is poor for open 4f shells, so it melted La in place of Nd, and only the DFT relaxation tells the two apart. There Nd is trivalent, with its 4f electrons held in the core, so their levels are left out of the gap.", "check_against_measurements": "This method missed its check: for six elements, differences between mean shifts were 0.32 V off, where 0.25 was allowed and predicting no change gives 0.44. That supports a large change's direction, and not its size. The other quantities are unchecked. No measured shift was compared for Mo. No measured shift was compared for Nd.", "limits": "There is no silicon channel, gate metal or fixed charge, and the layer was put at the interface by hand. The potentials have no explicit long-range electrostatics. PET-MAD's energies favour large dipoles more than r²SCAN's do, so it probably exaggerates differences between layers. The slab's free faces can set its gap. The melt's height is fixed by an assumed volume for each oxide, which the added thickness mostly repeats.", "note": "This is one small glass. Its step scatters from glass to glass by 0.6 to 1.2 V, depending on the layer, so only the mean of many is a prediction. A state's shares are as our DFT code divides it among the atoms, and another division would give other shares.", "caution": "Some of these results are doubtful; see the notes after them.", "zero_of_the_shifts": "The blank only adds HfO₂ to HfO₂, which should shift nothing, yet its vacuum step lies 0.26 ± 0.05 V from that of the stack with no layer, for an unknown cause. So the zero of these shifts is unsure by about that much, and those from the blank were mostly more negative than the measured ones.", "threshold_shift_of_all_cells_V": {"mean": -0.444, "standard_error": 0.076, "cells": 126, "mean_from_the_stack_with_no_layer": -0.181}, "r2SCAN": {"vacuum_step_hafnia_less_silica_eV": -0.308, "slab_gap_eV": 2.942, "highest_filled_state_shares": {"Si": 0.0, "O": 0.95, "Hf": 0.03, "Mo": 0.0, "Nd": 0.02}, "lowest_empty_state_shares": {"Si": 0.01, "O": 0.41, "Hf": 0.02, "Mo": 0.55, "Nd": 0.0}, "threshold_shift_V": -1.11, "largest_force_left_eV_per_angstrom": 0.111, "dopants": {"Mo": {"effective_coordination_number": 3.74, "oxygen_bond_angstrom": 1.77, "share_of_its_oxygens_on_Si": 0.25, "share_of_its_oxygens_on_Hf": 0.25}, "Nd": {"effective_coordination_number": 5.25, "oxygen_bond_angstrom": 2.37, "share_of_its_oxygens_on_Si": 0.16, "share_of_its_oxygens_on_Hf": 0.84}}, "Si_O_Si_bridges": 44, "oxygens_on_one_Si": 8, "O_O_bonds": 0}, "structure_from_the_learned_potentials": {"cell_angstrom": [10.5, 10.5, 30.0], "elements": "Si O O Si Si Si Si O O Si Si O Si O O O O O O Si O O Si O O O O Si O Si O Si O O O O O O Si O O O Si O Si O Si Si O Si O Si Si O O Si O O O O O O O Si O Si O O O O O O O O O Hf Hf Hf O O O Hf O Hf O Hf O Hf Hf Hf O O O Hf O O Hf Hf O O Hf Hf O O O Hf O O Hf O O Hf O O O O O Hf Hf O O Hf O O Hf O O Hf Hf O O O O O O O O O O O Hf O O O O O O Mo Nd Nd O O O O Nd O O O Nd O Mo O Nd O O Nd O", "tags": "00011000001101010111011001100101111101110100111110001101111001001010101012121222221222212211211211212121112211121121212211221222211121121121112211111111111111111111111", "positions_angstrom": [[0.76, 0.581, 6.012], [4.452, 4.374, 8.178], [8.65, 3.185, 6.901], [4.054, 3.852, 12.156], [9.501, 3.647, 10.563], [4.683, 7.5, 6.711], [5.706, 1.906, 6.104], [0.191, 9.733, 6.719], [2.17, 0.05, 5.359], [8.631, 1.666, 6.312], [6.922, 7.161, 10.725], [5.367, 7.602, 10.548], [9.533, 9.768, 7.861], [0.343, 5.478, 13.999], [4.379, 6.017, 6.098], [10.381, 4.593, 11.596], [1.183, 1.844, 6.937], [1.721, 0.688, 10.95], [6.914, 3.81, 15.959], [7.179, 4.491, 12.302], [5.341, 3.475, 5.84], [5.208, 9.761, 9.352], [8.074, 4.725, 15.296], [3.704, 10.429, 7.614], [3.813, 7.754, 8.067], [4.084, 10.441, 12.124], [0.272, 7.725, 10.151], [9.352, 4.511, 7.505], [2.787, 3.875, 6.201], [0.291, 5.945, 12.488], [4.206, 8.718, 5.721], [9.679, 8.346, 11.261], [10.307, 10.257, 9.215], [8.097, 8.295, 10.88], [6.733, 0.657, 17.343], [5.645, 3.969, 12.414], [7.197, 1.58, 5.562], [6.775, 0.339, 11.539], [3.137, 4.526, 9.205], [3.462, 4.026, 18.605], [8.646, 0.603, 7.554], [3.764, 4.358, 10.664], [1.56, 3.396, 7.148], [2.054, 3.38, 8.694], [4.339, 8.373, 9.531], [3.243, 4.675, 13.291], [1.801, 7.116, 10.345], [3.26, 1.076, 11.266], [2.891, 8.33, 10.301], [7.62, 7.162, 7.86], [9.89, 1.242, 5.319], [4.726, 0.668, 8.644], [9.572, 3.714, 17.704], [3.305, 2.39, 12.244], [8.622, 8.436, 7.857], [0.131, 0.529, 10.6], [7.233, 6.536, 9.278], [4.027, 1.465, 9.878], [8.047, 4.302, 13.682], [9.582, 4.357, 9.101], [0.354, 4.46, 6.87], [10.057, 9.894, 11.653], [4.675, 0.869, 5.385], [4.265, 4.461, 6.554], [10.027, 2.071, 10.663], [3.661, 10.243, 5.989], [2.262, 5.926, 9.311], [8.454, 5.859, 7.276], [1.716, 6.461, 11.845], [5.608, 1.663, 7.721], [7.096, 6.06, 11.888], [6.298, 7.531, 6.973], [8.015, 6.288, 15.53], [6.519, 1.465, 24.679], [9.866, 8.558, 20.795], [5.081, 1.464, 23.153], [9.385, 0.708, 16.656], [10.336, 4.959, 23.149], [6.193, 10.213, 22.866], [8.964, 4.958, 24.617], [3.667, 6.719, 22.674], [10.331, 1.464, 23.15], [2.313, 4.41, 20.861], [5.078, 8.465, 23.159], [3.665, 10.217, 22.671], [7.666, 10.212, 24.251], [8.925, 3.204, 22.666], [6.058, 8.119, 19.351], [7.669, 6.712, 24.251], [7.67, 3.209, 24.249], [7.282, 9.745, 19.79], [7.793, 1.642, 20.455], [3.708, 8.469, 24.631], [0.873, 3.18, 20.395], [0.334, 1.507, 15.703], [8.919, 6.714, 22.667], [3.505, 10.397, 20.561], [9.032, 10.486, 20.498], [1.267, 8.464, 24.678], [6.161, 8.426, 17.282], [2.416, 6.714, 24.256], [0.558, 8.687, 18.78], [6.202, 3.212, 22.858], [9.504, 7.474, 18.152], [1.348, 8.563, 17.018], [4.024, 3.283, 20.436], [0.952, 3.212, 22.858], [6.525, 4.96, 24.679], [2.614, 2.756, 17.259], [9.916, 10.407, 18.646], [2.248, 9.104, 19.826], [2.418, 3.212, 24.252], [2.184, 7.324, 14.801], [8.824, 4.786, 18.657], [0.945, 6.714, 22.865], [4.556, 6.895, 18.696], [0.943, 10.215, 22.865], [9.405, 6.546, 19.926], [2.414, 10.215, 24.255], [8.96, 8.464, 24.621], [4.799, 8.562, 21.002], [6.09, 1.859, 15.74], [3.709, 1.464, 24.627], [3.674, 3.21, 22.67], [6.293, 1.034, 19.251], [6.194, 6.715, 22.868], [1.272, 4.961, 24.678], [10.33, 8.464, 23.151], [5.085, 4.961, 23.154], [4.514, 6.01, 15.628], [4.971, 1.437, 21.01], [4.716, 10.203, 18.982], [8.916, 10.214, 22.664], [5.135, 4.846, 21.064], [10.366, 1.516, 21.059], [6.52, 8.463, 24.681], [2.491, 1.78, 20.224], [8.964, 9.243, 16.054], [1.267, 1.467, 24.68], [0.918, 6.773, 19.571], [6.969, 9.473, 15.843], [4.441, 7.367, 13.247], [3.713, 4.963, 24.623], [8.959, 1.459, 24.624], [5.15, 10.482, 15.416], [4.525, 2.8, 16.535], [9.831, 7.279, 12.49], [3.509, 6.346, 14.219], [0.723, 3.169, 14.261], [3.572, 9.421, 16.924], [5.886, 1.703, 13.654], [8.804, 2.319, 17.751], [2.618, 0.818, 17.347], [0.602, 3.418, 18.335], [10.185, 7.232, 15.851], [9.531, 4.227, 16.081], [7.979, 3.674, 11.142], [2.032, 3.833, 15.749], [5.392, 4.956, 17.555], [10.033, 4.756, 20.975], [5.832, 0.087, 12.903], [7.914, 0.95, 15.261], [3.021, 6.646, 20.384], [6.668, 9.222, 13.74], [7.337, 6.691, 19.901], [7.53, 3.922, 20.683], [5.864, 3.058, 19.171]]}, "structure_after_r2SCAN": {"cell_angstrom": [10.5, 10.5, 30.0], "elements": "Si O O Si Si Si Si O O Si Si O Si O O O O O O Si O O Si O O O O Si O Si O Si O O O O O O Si O O O Si O Si O Si Si O Si O Si Si O O Si O O O O O O O Si O Si O O O O O O O O O Hf Hf Hf O O O Hf O Hf O Hf O Hf Hf Hf O O O Hf O O Hf Hf O O Hf Hf O O O Hf O O Hf O O Hf O O O O O Hf Hf O O Hf O O Hf O O Hf Hf O O O O O O O O O O O Hf O O O O O O Mo Nd Nd O O O O Nd O O O Nd O Mo O Nd O O Nd O", "tags": "00011000001101010111011001100101111101110100111110001101111001001010101012121222221222212211211211212121112211121121212211221222211121121121112211111111111111111111111", "positions_angstrom": [[0.76, 0.581, 6.012], [4.452, 4.374, 8.178], [8.65, 3.185, 6.901], [4.017, 3.811, 12.138], [9.466, 3.604, 10.539], [4.683, 7.5, 6.711], [5.706, 1.906, 6.104], [0.191, 9.733, 6.719], [2.17, 0.05, 5.359], [8.631, 1.666, 6.312], [6.911, 7.134, 10.727], [5.36, 7.589, 10.548], [9.533, 9.768, 7.861], [0.305, 5.411, 13.958], [4.379, 6.017, 6.098], [10.348, 4.52, 11.59], [1.183, 1.844, 6.937], [1.692, 0.676, 10.938], [6.802, 3.684, 15.835], [7.142, 4.418, 12.241], [5.341, 3.475, 5.84], [5.208, 9.746, 9.327], [7.995, 4.585, 15.206], [3.704, 10.429, 7.614], [3.813, 7.754, 8.067], [4.01, 10.357, 12.079], [0.258, 7.712, 10.126], [9.352, 4.511, 7.505], [2.787, 3.875, 6.201], [0.272, 5.886, 12.454], [4.206, 8.718, 5.721], [9.671, 8.314, 11.253], [10.31, 10.243, 9.203], [8.095, 8.256, 10.868], [6.436, 0.452, 17.155], [5.608, 3.921, 12.376], [7.197, 1.58, 5.562], [6.682, 0.197, 11.48], [3.131, 4.528, 9.199], [3.323, 3.786, 18.411], [8.646, 0.603, 7.554], [3.738, 4.349, 10.653], [1.56, 3.396, 7.148], [2.054, 3.38, 8.694], [4.334, 8.365, 9.538], [3.19, 4.635, 13.246], [1.784, 7.097, 10.315], [3.239, 1.03, 11.256], [2.877, 8.306, 10.289], [7.62, 7.162, 7.86], [9.89, 1.242, 5.319], [4.726, 0.668, 8.644], [9.434, 3.421, 17.536], [3.285, 2.35, 12.212], [8.622, 8.436, 7.857], [0.114, 0.501, 10.597], [7.212, 6.531, 9.264], [4.004, 1.442, 9.866], [8.028, 4.162, 13.591], [9.582, 4.357, 9.101], [0.354, 4.46, 6.87], [10.04, 9.865, 11.644], [4.675, 0.869, 5.385], [4.265, 4.461, 6.554], [9.996, 2.035, 10.646], [3.661, 10.243, 5.989], [2.252, 5.926, 9.262], [8.454, 5.859, 7.276], [1.689, 6.39, 11.789], [5.608, 1.663, 7.721], [7.089, 5.997, 11.85], [6.298, 7.531, 6.973], [7.976, 6.146, 15.402], [6.362, 1.184, 24.468], [9.698, 8.278, 20.574], [4.924, 1.182, 22.942], [9.4, 0.429, 16.439], [10.179, 4.678, 22.938], [6.036, 9.931, 22.655], [8.807, 4.676, 24.406], [3.51, 6.438, 22.463], [10.174, 1.182, 22.939], [2.179, 4.15, 20.648], [4.921, 8.184, 22.948], [3.508, 9.936, 22.46], [7.509, 9.931, 24.04], [8.768, 2.922, 22.455], [5.912, 7.846, 19.153], [7.512, 6.43, 24.04], [7.512, 2.927, 24.038], [7.136, 9.492, 19.552], [7.676, 1.39, 20.208], [3.551, 8.188, 24.42], [0.735, 2.904, 20.222], [0.241, 1.275, 15.385], [8.762, 6.432, 22.455], [3.339, 10.123, 20.37], [8.897, 10.206, 20.269], [1.11, 8.183, 24.467], [5.982, 8.248, 17.077], [2.259, 6.432, 24.044], [0.474, 8.379, 18.64], [6.045, 2.93, 22.647], [9.466, 7.144, 17.926], [1.337, 8.324, 16.906], [3.885, 3.021, 20.234], [0.796, 2.93, 22.647], [6.368, 4.678, 24.468], [2.496, 2.542, 17.039], [9.837, 10.112, 18.442], [2.09, 8.764, 19.789], [2.261, 2.93, 24.041], [2.07, 7.376, 14.574], [8.626, 4.438, 18.497], [0.788, 6.432, 22.654], [4.43, 6.617, 18.518], [0.786, 9.933, 22.654], [9.281, 6.239, 19.714], [2.257, 9.933, 24.044], [8.803, 8.182, 24.41], [4.679, 8.271, 20.798], [5.999, 1.711, 15.597], [3.552, 1.183, 24.416], [3.517, 2.929, 22.459], [6.122, 0.768, 19.084], [6.037, 6.433, 22.656], [1.115, 4.68, 24.467], [10.173, 8.183, 22.94], [4.928, 4.68, 22.943], [4.25, 5.963, 15.643], [4.829, 1.154, 20.802], [4.526, 9.91, 18.787], [8.758, 9.933, 22.453], [5.009, 4.578, 20.853], [10.231, 1.223, 20.85], [6.363, 8.181, 24.47], [2.358, 1.512, 20.009], [8.892, 9.002, 15.855], [1.11, 1.186, 24.469], [0.795, 6.466, 19.441], [6.881, 9.275, 15.666], [4.461, 7.257, 13.228], [3.556, 4.681, 24.412], [8.802, 1.177, 24.413], [5.069, 10.288, 15.09], [4.397, 2.654, 16.292], [9.829, 7.228, 12.463], [3.396, 6.315, 14.147], [0.524, 3.071, 14.118], [3.531, 9.204, 16.702], [5.892, 1.611, 13.532], [8.708, 2.005, 17.485], [2.554, 0.606, 17.07], [0.462, 3.149, 18.156], [10.143, 7.087, 15.696], [9.432, 4.011, 15.938], [7.931, 3.62, 11.059], [1.903, 3.653, 15.575], [5.208, 4.696, 17.408], [9.854, 4.452, 20.764], [5.767, -0.055, 12.873], [7.817, 0.701, 15.182], [2.916, 6.372, 20.206], [6.658, 9.03, 13.574], [7.21, 6.419, 19.659], [7.379, 3.634, 20.499], [5.72, 2.807, 18.968]]}, "notes_on_the_results": {"known_limit": "Where our DFT code holds a lanthanide's 4f shell in the core, it uses pslibrary's PAW files with an added f projector. That projector was set by agreement with VASP, so a repeat in VASP isn't wholly independent. "}, "run_times": ["melt and quench of 2 cells with the learned potential PET-MAD, 64 runs (167 atoms): 3,159 to 6,174 s each on 4 vCPUs (AMD EPYC).", "r²SCAN relaxation in our DFT code, 128 runs (167 atoms): 173 to 892 s each on 16 vCPUs (AMD EPYC, Intel Xeon).", "HSE06 single point in our DFT code, 4 runs (167 atoms): 528 to 905 s each on 16 vCPUs (AMD EPYC)."]}